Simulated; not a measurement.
{"material": "amorphous Si₀.₉Zr₀.₁O₂ on GaN", "family": "amorphous insulators on GaN and silicon carbide", "design": {"channel": "GaN", "host": "Si", "guest": "Zr", "share": 0.1, "nitrogen": 0}, "what": "one periodic stack of amorphous Si₀.₉Zr₀.₁O₂ and GaN(0001), with two interfaces", "formula": "Ga120Zr4H18N120O89Si36", "method": "Quenched from the melt with the learned potential PET-MAD, and partly relaxed in r²SCAN with the channel's inner planes held. The barriers use this stack's line-up, HSE06 edges for the channel, and dielectric-dependent PBE0 edges for the vibrating glass. The channel is two mirrored halves, whose backs are capped with hydrogen and face each other across a gap.", "check_against_measurements": {"summary": "Barriers for holes were compared with 18 photoemission values from three groups, mostly of simple oxides on GaN. A change of insulator within one group's values was 0.63 eV off, against 1.03 eV for predicting no change, but among the metal oxides alone it was hardly better than predicting no change. Barriers for electrons failed the same check (1.6 eV off, no better than no change), and oxynitrides, the interface's own dipole and the other properties are unchecked.", "properties": {"barrier for holes": {"bar": "missed, with an error in a change of 0.63 eV, where 0.5 was allowed and predicting no change gives 1.03", "least_change_taken_as_resolved": "0.65 eV"}}, "failed": {"barrier for electrons": "an error in a change of 1.63 eV, against a bar of 0.50 and 1.60 for predicting no change"}}, "known_limit": "Against 12 measured cases on GaN and SiC, ten of this method's conduction edges were within about 0.8 eV, as often high as low. MgO's was about 3 eV too low, and that of an oxide of Al and Ti 1.5 eV too high. So a change in the barrier for electrons between insulators was no better than predicting none.", "caveats": ["By our own rule, a cell is partly crystallised if its cations' strongest Bragg peak is over half a perfect crystal's. Glassy ones have 0.15 to 0.4 of it, and some lie between.", "The hybrid's gaps of these glasses can miss those of real films by about 2 eV either way. Silica's is 9.9 eV against a measured 8.9 (Afanas'ev and Stesmans, 2000), and MgO's barriers on GaN are 2.3 eV for holes and 0.1 for electrons, against a measured 1.2 and 2.8 (Supardan and colleagues, 2019)."], "against_photoemission": "This very pair wasn't compared. In the check's SiO₂ on GaN, the barrier for holes is within 0.1 eV of the median of 2 series of measurements (whose values span 1.2 eV). This design may miss by another amount.", "quench_ps": 13.8, "partly_crystallised": false, "strongest_bragg_peak_of_the_cations": 0.199, "barriers_ev": {"electrons": 4.156, "holes": 2.082}, "r2scan_gap_at_one_k_point_ev": 2.424, "largest_force_left_ev_angstrom": 0.066, "structure_from_learned_potential": {"lattice_angstrom": [[9.567, 5.524, 0.0], [-9.567, 5.524, 0.0], [0.0, 0.0, 46.756]], "sites_fractional": [["Ga", 0.9977, 0.4963, 0.6043], ["Ga", 0.1697, 0.8402, 0.5995], ["Ga", 0.9987, 0.0047, 0.6014], ["Ga", 0.1683, 0.3507, 0.5978], ["Ga", 0.3368, 0.6703, 0.5972], ["Ga", 0.3358, 0.1742, 0.6005], ["Ga", 0.5011, 0.5011, 0.6002], ["Ga", 0.6708, 0.8379, 0.5996], ["Ga", 0.5046, 0.0056, 0.5993], ["Ga", 0.6587, 0.3258, 0.5981], ["Ga", 0.8444, 0.6615, 0.6031], ["Ga", 0.8366, 0.1846, 0.5984], ["N", 0.1688, 0.6719, 0.5875], ["N", 0.3361, 0.0048, 0.5867], ["N", 0.1634, 0.1753, 0.5876], ["N", 0.3406, 0.5072, 0.585], ["N", 0.5042, 0.8348, 0.5856], ["N", 0.4967, 0.337, 0.5849], ["N", 0.676, 0.6704, 0.5894], ["N", 0.8333, 0.0098, 0.5876], ["N", 0.6664, 0.1648, 0.584], ["N", 0.8274, 0.4922, 0.5868], ["N", 0.0011, 0.8375, 0.5874], ["N", 0.0023, 0.3405, 0.5838], ["Ga", 0.1657, 0.6665, 0.5451], ["Ga", 0.3338, 0.0007, 0.5447], ["Ga", 0.1659, 0.1677, 0.5452], ["Ga", 0.3345, 0.5005, 0.5437], ["Ga", 0.5008, 0.8337, 0.5441], ["Ga", 0.4993, 0.3335, 0.544], ["Ga", 0.6685, 0.6667, 0.5456], ["Ga", 0.8337, 0.0021, 0.545], ["Ga", 0.6668, 0.1663, 0.5434], ["Ga", 0.833, 0.4988, 0.5452], ["Ga", 0.9996, 0.8335, 0.5451], ["Ga", 0.0001, 0.3346, 0.5434], ["N", 0.0, 0.5, 0.5309], ["N", 0.1667, 0.8333, 0.5309], ["N", 0.0, 0.0, 0.5309], ["N", 0.1667, 0.3333, 0.5309], ["N", 0.3333, 0.6667, 0.5309], ["N", 0.3333, 0.1667, 0.5309], ["N", 0.5, 0.5, 0.5309], ["N", 0.6667, 0.8333, 0.5309], ["N", 0.5, 0.0, 0.5309], ["N", 0.6667, 0.3333, 0.5309], ["N", 0.8333, 0.6667, 0.5309], ["N", 0.8333, 0.1667, 0.5309], ["Ga", 0.0, 0.5, 0.489], ["Ga", 0.1667, 0.8333, 0.489], ["Ga", 0.0, 0.0, 0.489], ["Ga", 0.1667, 0.3333, 0.489], ["Ga", 0.3333, 0.6667, 0.489], ["Ga", 0.3333, 0.1667, 0.489], ["Ga", 0.5, 0.5, 0.489], ["Ga", 0.6667, 0.8333, 0.489], ["Ga", 0.5, 0.0, 0.489], ["Ga", 0.6667, 0.3333, 0.489], ["Ga", 0.8333, 0.6667, 0.489], ["Ga", 0.8333, 0.1667, 0.489], ["N", 0.1667, 0.6667, 0.4753], ["N", 0.3333, 1.0, 0.4753], ["N", 0.1667, 0.1667, 0.4753], ["N", 0.3333, 0.5, 0.4753], ["N", 0.5, 0.8333, 0.4753], ["N", 0.5, 0.3333, 0.4753], ["N", 0.6667, 0.6667, 0.4753], ["N", 0.8333, 1.0, 0.4753], ["N", 0.6667, 0.1667, 0.4753], ["N", 0.8333, 0.5, 0.4753], ["N", 0.0, 0.8333, 0.4753], ["N", 1.0, 0.3333, 0.4753], ["Ga", 0.1667, 0.6667, 0.4334], ["Ga", 0.3333, 1.0, 0.4334], ["Ga", 0.1667, 0.1667, 0.4334], ["Ga", 0.3333, 0.5, 0.4334], ["Ga", 0.5, 0.8333, 0.4334], ["Ga", 0.5, 0.3333, 0.4334], ["Ga", 0.6667, 0.6667, 0.4334], ["Ga", 0.8333, 1.0, 0.4334], ["Ga", 0.6667, 0.1667, 0.4334], ["Ga", 0.8333, 0.5, 0.4334], ["Ga", 0.0, 0.8333, 0.4334], ["Ga", 1.0, 0.3333, 0.4334], ["N", 0.0, 0.5, 0.4198], ["N", 0.1667, 0.8333, 0.4198], ["N", 0.0, 0.0, 0.4198], ["N", 0.1667, 0.3333, 0.4198], ["N", 0.3333, 0.6667, 0.4198], ["N", 0.3333, 0.1667, 0.4198], ["N", 0.5, 0.5, 0.4198], ["N", 0.6667, 0.8333, 0.4198], ["N", 0.5, 0.0, 0.4198], ["N", 0.6667, 0.3333, 0.4198], ["N", 0.8333, 0.6667, 0.4198], ["N", 0.8333, 0.1667, 0.4198], ["Ga", 0.0, 0.5, 0.3779], ["Ga", 0.1667, 0.8333, 0.3779], ["Ga", 0.0, 0.0, 0.3779], ["Ga", 0.1667, 0.3333, 0.3779], ["Ga", 0.3333, 0.6667, 0.3779], ["Ga", 0.3333, 0.1667, 0.3779], ["Ga", 0.5, 0.5, 0.3779], ["Ga", 0.6667, 0.8333, 0.3779], ["Ga", 0.5, 0.0, 0.3779], ["Ga", 0.6667, 0.3333, 0.3779], ["Ga", 0.8333, 0.6667, 0.3779], ["Ga", 0.8333, 0.1667, 0.3779], ["N", 0.1667, 0.6667, 0.3642], ["N", 0.3333, 1.0, 0.3642], ["N", 0.1667, 0.1667, 0.3642], ["N", 0.3333, 0.5, 0.3642], ["N", 0.5, 0.8333, 0.3642], ["N", 0.5, 0.3333, 0.3642], ["N", 0.6667, 0.6667, 0.3642], ["N", 0.8333, 1.0, 0.3642], ["N", 0.6667, 0.1667, 0.3642], ["N", 0.8333, 0.5, 0.3642], ["N", 0.0, 0.8333, 0.3642], ["N", 1.0, 0.3333, 0.3642], ["H", 0.3333, 1.0, 0.3424], ["H", 0.1667, 0.1667, 0.3424], ["H", 0.3333, 0.5, 0.3424], ["H", 0.5, 0.8333, 0.3424], ["H", 0.6667, 0.6667, 0.3424], ["H", 0.6667, 0.1667, 0.3424], ["H", 0.8333, 0.5, 0.3424], ["H", 0.0, 0.8333, 0.3424], ["H", 1.0, 0.3333, 0.3424], ["Ga", 0.002, 0.505, 0.9988], ["Ga", 0.1678, 0.8341, 0.9994], ["Ga", 0.9935, 0.9914, 0.0004], ["Ga", 0.1807, 0.3377, 0.0016], ["Ga", 0.3392, 0.6709, 0.0016], ["Ga", 0.3314, 0.1641, 0.9999], ["Ga", 0.4857, 0.4898, 0.0026], ["Ga", 0.6637, 0.8313, 0.0014], ["Ga", 0.504, 0.0036, 0.0022], ["Ga", 0.6759, 0.3328, 0.9998], ["Ga", 0.8279, 0.6588, 0.0011], ["Ga", 0.8332, 0.1631, 0.9953], ["N", 0.1708, 0.6694, 0.0129], ["N", 0.3342, 0.0018, 0.0141], ["N", 0.1623, 0.1605, 0.0129], ["N", 0.331, 0.5048, 0.0174], ["N", 0.5033, 0.8366, 0.0151], ["N", 0.5035, 0.3287, 0.0128], ["N", 0.6571, 0.6602, 0.0136], ["N", 0.8305, 0.9979, 0.0133], ["N", 0.6747, 0.1676, 0.0141], ["N", 0.8351, 0.5001, 0.0151], ["N", 0.9978, 0.8272, 0.0139], ["N", 0.0048, 0.3331, 0.01], ["Ga", 0.167, 0.6669, 0.055], ["Ga", 0.3333, 0.0001, 0.0556], ["Ga", 0.1659, 0.1654, 0.0555], ["Ga", 0.333, 0.5009, 0.0575], ["Ga", 0.5006, 0.8337, 0.0563], ["Ga", 0.5013, 0.332, 0.0553], ["Ga", 0.6655, 0.6661, 0.0557], ["Ga", 0.8328, 0.0008, 0.0551], ["Ga", 0.6689, 0.1672, 0.0553], ["Ga", 0.8336, 0.5, 0.0559], ["Ga", 0.0001, 0.8323, 0.0554], ["Ga", 0.9997, 0.333, 0.054], ["N", 0.0, 0.5, 0.0692], ["N", 0.1667, 0.8333, 0.0692], ["N", 0.0, 0.0, 0.0692], ["N", 0.1667, 0.3333, 0.0692], ["N", 0.3333, 0.6667, 0.0692], ["N", 0.3333, 0.1667, 0.0692], ["N", 0.5, 0.5, 0.0692], ["N", 0.6667, 0.8333, 0.0692], ["N", 0.5, 0.0, 0.0692], ["N", 0.6667, 0.3333, 0.0692], ["N", 0.8333, 0.6667, 0.0692], ["N", 0.8333, 0.1667, 0.0692], ["Ga", 0.0, 0.5, 0.1111], ["Ga", 0.1667, 0.8333, 0.1111], ["Ga", 0.0, 0.0, 0.1111], ["Ga", 0.1667, 0.3333, 0.1111], ["Ga", 0.3333, 0.6667, 0.1111], ["Ga", 0.3333, 0.1667, 0.1111], ["Ga", 0.5, 0.5, 0.1111], ["Ga", 0.6667, 0.8333, 0.1111], ["Ga", 0.5, 0.0, 0.1111], ["Ga", 0.6667, 0.3333, 0.1111], ["Ga", 0.8333, 0.6667, 0.1111], ["Ga", 0.8333, 0.1667, 0.1111], ["N", 0.1667, 0.6667, 0.1248], ["N", 0.3333, 1.0, 0.1248], ["N", 0.1667, 0.1667, 0.1248], ["N", 0.3333, 0.5, 0.1248], ["N", 0.5, 0.8333, 0.1248], ["N", 0.5, 0.3333, 0.1248], ["N", 0.6667, 0.6667, 0.1248], ["N", 0.8333, 1.0, 0.1248], ["N", 0.6667, 0.1667, 0.1248], ["N", 0.8333, 0.5, 0.1248], ["N", 0.0, 0.8333, 0.1248], ["N", 1.0, 0.3333, 0.1248], ["Ga", 0.1667, 0.6667, 0.1666], ["Ga", 0.3333, 1.0, 0.1666], ["Ga", 0.1667, 0.1667, 0.1666], ["Ga", 0.3333, 0.5, 0.1666], ["Ga", 0.5, 0.8333, 0.1666], ["Ga", 0.5, 0.3333, 0.1666], ["Ga", 0.6667, 0.6667, 0.1666], ["Ga", 0.8333, 1.0, 0.1666], ["Ga", 0.6667, 0.1667, 0.1666], ["Ga", 0.8333, 0.5, 0.1666], ["Ga", 0.0, 0.8333, 0.1666], ["Ga", 1.0, 0.3333, 0.1666], ["N", 0.0, 0.5, 0.1803], ["N", 0.1667, 0.8333, 0.1803], ["N", 0.0, 0.0, 0.1803], ["N", 0.1667, 0.3333, 0.1803], ["N", 0.3333, 0.6667, 0.1803], ["N", 0.3333, 0.1667, 0.1803], ["N", 0.5, 0.5, 0.1803], ["N", 0.6667, 0.8333, 0.1803], ["N", 0.5, 0.0, 0.1803], ["N", 0.6667, 0.3333, 0.1803], ["N", 0.8333, 0.6667, 0.1803], ["N", 0.8333, 0.1667, 0.1803], ["Ga", 0.0, 0.5, 0.2222], ["Ga", 0.1667, 0.8333, 0.2222], ["Ga", 0.0, 0.0, 0.2222], ["Ga", 0.1667, 0.3333, 0.2222], ["Ga", 0.3333, 0.6667, 0.2222], ["Ga", 0.3333, 0.1667, 0.2222], ["Ga", 0.5, 0.5, 0.2222], ["Ga", 0.6667, 0.8333, 0.2222], ["Ga", 0.5, 0.0, 0.2222], ["Ga", 0.6667, 0.3333, 0.2222], ["Ga", 0.8333, 0.6667, 0.2222], ["Ga", 0.8333, 0.1667, 0.2222], ["N", 0.1667, 0.6667, 0.2359], ["N", 0.3333, 1.0, 0.2359], ["N", 0.1667, 0.1667, 0.2359], ["N", 0.3333, 0.5, 0.2359], ["N", 0.5, 0.8333, 0.2359], ["N", 0.5, 0.3333, 0.2359], ["N", 0.6667, 0.6667, 0.2359], ["N", 0.8333, 1.0, 0.2359], ["N", 0.6667, 0.1667, 0.2359], ["N", 0.8333, 0.5, 0.2359], ["N", 0.0, 0.8333, 0.2359], ["N", 1.0, 0.3333, 0.2359], ["H", 0.3333, 1.0, 0.2577], ["H", 0.1667, 0.1667, 0.2577], ["H", 0.3333, 0.5, 0.2577], ["H", 0.5, 0.8333, 0.2577], ["H", 0.6667, 0.6667, 0.2577], ["H", 0.6667, 0.1667, 0.2577], ["H", 0.8333, 0.5, 0.2577], ["H", 0.0, 0.8333, 0.2577], ["H", 1.0, 0.3333, 0.2577], ["O", 0.9782, 0.848, 0.8674], ["O", 0.2719, 0.7789, 0.8677], ["O", 0.1661, 0.5499, 0.8985], ["Si", 0.9816, 0.0357, 0.7594], ["Zr", 0.6495, 0.5349, 0.9121], ["Si", 0.6379, 0.0224, 0.8299], ["Si", 0.3447, 0.3047, 0.9434], ["O", 0.0526, 0.7131, 0.9009], ["O", 0.7904, 0.6113, 0.7318], ["O", 0.8618, 0.3058, 0.6313], ["Zr", 0.3837, 0.4743, 0.7273], ["Si", 0.0056, 0.8293, 0.8998], ["O", 0.4412, 0.6801, 0.7294], ["Si", 0.2136, 0.0398, 0.7939], ["O", 0.5429, 0.3426, 0.6764], ["O", 0.3841, 0.6961, 0.6424], ["O", 0.6459, 0.6881, 0.7899], ["Si", 0.5555, 0.214, 0.6641], ["Si", 0.7814, 0.3433, 0.7859], ["O", 0.548, 0.5608, 0.6937], ["O", 0.1474, 0.9782, 0.8253], ["O", 0.4817, 0.4708, 0.8191], ["O", 0.4096, 0.6409, 0.8667], ["O", 0.1264, 0.9677, 0.9156], ["O", 0.3732, 0.1632, 0.7968], ["Si", 0.2102, 0.7967, 0.7547], ["O", 0.8439, 0.129, 0.9572], ["O", 0.9047, 0.3417, 0.9242], ["O", 0.3224, 0.3627, 0.8652], ["O", 0.0878, 0.2094, 0.686], ["O", 0.2693, 0.1364, 0.6367], ["O", 0.5017, 0.6102, 0.9204], ["Si", 0.9002, 0.6127, 0.7546], ["O", 0.5091, 0.8642, 0.689], ["Si", 0.0134, 0.4347, 0.8347], ["Si", 0.8214, 0.9494, 0.6591], ["O", 0.295, 0.1413, 0.9563], ["O", 0.6738, 0.8145, 0.9561], ["O", 0.8775, 0.6651, 0.786], ["O", 0.8066, 0.878, 0.6895], ["O", 0.6707, 0.9725, 0.7993], ["O", 0.9724, 0.6311, 0.6301], ["Si", 0.9217, 0.1603, 0.8644], ["Si", 0.8266, 0.1742, 0.925], ["O", 0.6109, 0.9504, 0.7427], ["Si", 0.1066, 0.3561, 0.6976], ["O", 0.1928, 0.8687, 0.9613], ["O", 0.1671, 0.0199, 0.6866], ["O", 0.343, 0.376, 0.9742], ["Si", 0.5152, 0.2204, 0.8153], ["Zr", 0.3004, 0.4832, 0.8937], ["Si", 0.51, 0.7335, 0.9405], ["O", 0.873, 0.8707, 0.7631], ["O", 0.1529, 0.4741, 0.6284], ["O", 0.972, 0.729, 0.6825], ["O", 0.4528, 0.4674, 0.638], ["O", 0.5212, 0.002, 0.9645], ["O", 0.6457, 0.3472, 0.7983], ["O", 0.5135, 0.9691, 0.637], ["O", 0.2496, 0.4809, 0.6807], ["Si", 0.2335, 0.5699, 0.6558], ["Zr", 0.7826, 0.689, 0.6947], ["O", 0.6619, 0.1109, 0.9167], ["O", 0.9885, 0.5444, 0.9617], ["Si", 0.8572, 0.436, 0.9422], ["O", 0.2124, 0.6792, 0.7746], ["O", 0.5631, 0.2307, 0.6299], ["O", 0.9536, 0.9434, 0.9625], ["Si", 0.1267, 0.6499, 0.8804], ["O", 0.0549, 0.0552, 0.7293], ["Si", 0.8245, 0.8096, 0.9494], ["Si", 0.1657, 0.1438, 0.7049], ["Si", 0.263, 0.03, 0.6602], ["Si", 0.4755, 0.836, 0.7241], ["O", 0.7181, 0.5927, 0.6546], ["O", 0.8294, 0.0977, 0.6606], ["O", 0.3981, 0.6649, 0.9654], ["O", 0.7828, 0.6584, 0.9628], ["O", 0.4142, 0.0714, 0.6732], ["O", 0.2403, 0.3224, 0.9232], ["Si", 0.2738, 0.6194, 0.7979], ["Si", 0.2475, 0.989, 0.938], ["O", 0.1096, 0.0945, 0.7823], ["O", 0.8486, 0.7829, 0.9156], ["O", 0.2164, 0.9236, 0.7733], ["O", 0.3696, 0.7468, 0.8187], ["O", 0.55, 0.9067, 0.8539], ["O", 0.3138, 0.2709, 0.7144], ["Si", 0.5003, 0.5418, 0.7884], ["O", 0.0545, 0.7136, 0.7411], ["O", 0.8941, 0.1286, 0.8986], ["O", 0.8694, 0.8565, 0.8193], ["O", 0.0226, 0.5619, 0.8539], ["O", 0.8803, 0.364, 0.8135], ["O", 0.1643, 0.3961, 0.7294], ["O", 0.4923, 0.8435, 0.9212], ["O", 0.5515, 0.0996, 0.8221], ["Si", 0.8401, 0.2484, 0.6642], ["O", 0.3397, 0.8538, 0.732], ["O", 0.7821, 0.1184, 0.8465], ["O", 0.8701, 0.4568, 0.7616], ["O", 0.3666, 0.5632, 0.7827], ["O", 0.1822, 0.8701, 0.6439], ["O", 0.152, 0.4917, 0.8154], ["O", 0.0002, 0.0819, 0.8517], ["Si", 0.7163, 0.0487, 0.7679], ["O", 0.9321, 0.9431, 0.638], ["Si", 0.5159, 0.9971, 0.9306], ["Si", 0.3994, 0.767, 0.8528], ["Si", 0.0015, 0.9456, 0.8401], ["O", 0.7249, 0.3365, 0.9628], ["O", 0.8812, 0.1025, 0.7617], ["Si", 0.813, 0.7671, 0.7903], ["O", 0.4904, 0.2722, 0.8459], ["O", 0.6585, 0.8462, 0.643], ["O", 0.8024, 0.5016, 0.9179], ["O", 0.9663, 0.3535, 0.6855], ["O", 0.7151, 0.1933, 0.7702], ["O", 0.1543, 0.6471, 0.6684], ["O", 0.5956, 0.5088, 0.8724], ["O", 0.5007, 0.3662, 0.9315], ["Si", 0.5149, 0.8497, 0.6552], ["Si", 0.0618, 0.715, 0.6583], ["O", 0.4899, 0.4564, 0.7597], ["Si", 0.4697, 0.4058, 0.8505], ["Si", 0.5553, 0.4843, 0.6639], ["O", 0.6943, 0.2218, 0.6776], ["O", 0.0193, 0.3262, 0.8577], ["O", 0.384, 0.0138, 0.9204]]}, "structure_after_r2scan": {"lattice_angstrom": [[9.567, 5.524, 0.0], [-9.567, 5.524, 0.0], [0.0, 0.0, 46.756]], "sites_fractional": [["Ga", 0.0022, 0.4998, 0.6033], ["Ga", 0.1697, 0.8394, 0.5996], ["Ga", 0.9987, 0.0033, 0.6017], ["Ga", 0.1686, 0.3499, 0.5981], ["Ga", 0.3383, 0.6699, 0.5973], ["Ga", 0.3354, 0.173, 0.6005], ["Ga", 0.5013, 0.5004, 0.5997], ["Ga", 0.6716, 0.8371, 0.5999], ["Ga", 0.5062, 0.006, 0.5999], ["Ga", 0.6596, 0.3245, 0.5982], ["Ga", 0.8416, 0.6584, 0.6045], ["Ga", 0.8373, 0.1828, 0.5986], ["N", 0.1715, 0.673, 0.5871], ["N", 0.3368, 0.004, 0.5869], ["N", 0.1633, 0.1743, 0.5877], ["N", 0.3406, 0.5064, 0.5849], ["N", 0.5054, 0.8348, 0.5858], ["N", 0.4974, 0.3357, 0.585], ["N", 0.6757, 0.6697, 0.5893], ["N", 0.8338, 0.0084, 0.5876], ["N", 0.6675, 0.1643, 0.5839], ["N", 0.8286, 0.4923, 0.5871], ["N", 0.0, 0.8351, 0.588], ["N", 0.0029, 0.3408, 0.5839], ["Ga", 0.1663, 0.6669, 0.5449], ["Ga", 0.3341, 0.0006, 0.5449], ["Ga", 0.1658, 0.1676, 0.5453], ["Ga", 0.3344, 0.5004, 0.5437], ["Ga", 0.5012, 0.8341, 0.5443], ["Ga", 0.4994, 0.3333, 0.5441], ["Ga", 0.6688, 0.6669, 0.5458], ["Ga", 0.8336, 0.0019, 0.5452], ["Ga", 0.6668, 0.1661, 0.5435], ["Ga", 0.8328, 0.4991, 0.5454], ["Ga", 0.9992, 0.833, 0.5455], ["Ga", 0.0001, 0.3346, 0.5435], ["N", 0.0, 0.5, 0.5309], ["N", 0.1667, 0.8333, 0.5309], ["N", 0.0, 0.0, 0.5309], ["N", 0.1667, 0.3333, 0.5309], ["N", 0.3333, 0.6667, 0.5309], ["N", 0.3333, 0.1667, 0.5309], ["N", 0.5, 0.5, 0.5309], ["N", 0.6667, 0.8333, 0.5309], ["N", 0.5, 0.0, 0.5309], ["N", 0.6667, 0.3333, 0.5309], ["N", 0.8333, 0.6667, 0.5309], ["N", 0.8333, 0.1667, 0.5309], ["Ga", 0.0, 0.5, 0.489], ["Ga", 0.1667, 0.8333, 0.489], ["Ga", 0.0, 0.0, 0.489], ["Ga", 0.1667, 0.3333, 0.489], ["Ga", 0.3333, 0.6667, 0.489], ["Ga", 0.3333, 0.1667, 0.489], ["Ga", 0.5, 0.5, 0.489], ["Ga", 0.6667, 0.8333, 0.489], ["Ga", 0.5, 0.0, 0.489], ["Ga", 0.6667, 0.3333, 0.489], ["Ga", 0.8333, 0.6667, 0.489], ["Ga", 0.8333, 0.1667, 0.489], ["N", 0.1667, 0.6667, 0.4753], ["N", 0.3333, 1.0, 0.4753], ["N", 0.1667, 0.1667, 0.4753], ["N", 0.3333, 0.5, 0.4753], ["N", 0.5, 0.8333, 0.4753], ["N", 0.5, 0.3333, 0.4753], ["N", 0.6667, 0.6667, 0.4753], ["N", 0.8333, 1.0, 0.4753], ["N", 0.6667, 0.1667, 0.4753], ["N", 0.8333, 0.5, 0.4753], ["N", 0.0, 0.8333, 0.4753], ["N", 1.0, 0.3333, 0.4753], ["Ga", 0.1667, 0.6667, 0.4334], ["Ga", 0.3333, 1.0, 0.4334], ["Ga", 0.1667, 0.1667, 0.4334], ["Ga", 0.3333, 0.5, 0.4334], ["Ga", 0.5, 0.8333, 0.4334], ["Ga", 0.5, 0.3333, 0.4334], ["Ga", 0.6667, 0.6667, 0.4334], ["Ga", 0.8333, 1.0, 0.4334], ["Ga", 0.6667, 0.1667, 0.4334], ["Ga", 0.8333, 0.5, 0.4334], ["Ga", 0.0, 0.8333, 0.4334], ["Ga", 1.0, 0.3333, 0.4334], ["N", 0.0, 0.5, 0.4198], ["N", 0.1667, 0.8333, 0.4198], ["N", 0.0, 0.0, 0.4198], ["N", 0.1667, 0.3333, 0.4198], ["N", 0.3333, 0.6667, 0.4198], ["N", 0.3333, 0.1667, 0.4198], ["N", 0.5, 0.5, 0.4198], ["N", 0.6667, 0.8333, 0.4198], ["N", 0.5, 0.0, 0.4198], ["N", 0.6667, 0.3333, 0.4198], ["N", 0.8333, 0.6667, 0.4198], ["N", 0.8333, 0.1667, 0.4198], ["Ga", 0.0, 0.5, 0.3779], ["Ga", 0.1667, 0.8333, 0.3779], ["Ga", 0.0, 0.0, 0.3779], ["Ga", 0.1667, 0.3333, 0.3779], ["Ga", 0.3333, 0.6667, 0.3779], ["Ga", 0.3333, 0.1667, 0.3779], ["Ga", 0.5, 0.5, 0.3779], ["Ga", 0.6667, 0.8333, 0.3779], ["Ga", 0.5, 0.0, 0.3779], ["Ga", 0.6667, 0.3333, 0.3779], ["Ga", 0.8333, 0.6667, 0.3779], ["Ga", 0.8333, 0.1667, 0.3779], ["N", 0.1667, 0.6667, 0.3642], ["N", 0.3333, 1.0, 0.3642], ["N", 0.1667, 0.1667, 0.3642], ["N", 0.3333, 0.5, 0.3642], ["N", 0.5, 0.8333, 0.3642], ["N", 0.5, 0.3333, 0.3642], ["N", 0.6667, 0.6667, 0.3642], ["N", 0.8333, 1.0, 0.3642], ["N", 0.6667, 0.1667, 0.3642], ["N", 0.8333, 0.5, 0.3642], ["N", 0.0, 0.8333, 0.3642], ["N", 1.0, 0.3333, 0.3642], ["H", 0.3333, 1.0, 0.3424], ["H", 0.1667, 0.1667, 0.3424], ["H", 0.3333, 0.5, 0.3424], ["H", 0.5, 0.8333, 0.3424], ["H", 0.6667, 0.6667, 0.3424], ["H", 0.6667, 0.1667, 0.3424], ["H", 0.8333, 0.5, 0.3424], ["H", 0.0, 0.8333, 0.3424], ["H", 1.0, 0.3333, 0.3424], ["Ga", 0.0001, 0.504, 0.9986], ["Ga", 0.1667, 0.8329, 0.9993], ["Ga", 0.9919, 0.9906, 0.0001], ["Ga", 0.1769, 0.3358, 0.0014], ["Ga", 0.3384, 0.6696, 0.0015], ["Ga", 0.3289, 0.1617, 0.0001], ["Ga", 0.4815, 0.4887, 0.0018], ["Ga", 0.6617, 0.8305, 0.0009], ["Ga", 0.503, 0.0026, 0.0021], ["Ga", 0.6744, 0.3316, 0.9995], ["Ga", 0.8258, 0.6582, 0.0009], ["Ga", 0.8312, 0.1625, 0.995], ["N", 0.1696, 0.6682, 0.0127], ["N", 0.3335, 0.0005, 0.014], ["N", 0.1606, 0.159, 0.0131], ["N", 0.3288, 0.5032, 0.0174], ["N", 0.502, 0.8357, 0.0152], ["N", 0.501, 0.3284, 0.0122], ["N", 0.6553, 0.6594, 0.0132], ["N", 0.8289, 0.9969, 0.0131], ["N", 0.6729, 0.1666, 0.0141], ["N", 0.8333, 0.4997, 0.0149], ["N", 0.9966, 0.8262, 0.0137], ["N", 0.0022, 0.3322, 0.0102], ["Ga", 0.1668, 0.6667, 0.0549], ["Ga", 0.3333, 1.0, 0.0556], ["Ga", 0.1655, 0.1652, 0.0555], ["Ga", 0.3328, 0.5008, 0.0574], ["Ga", 0.5005, 0.8336, 0.0562], ["Ga", 0.5011, 0.3323, 0.055], ["Ga", 0.6651, 0.666, 0.0555], ["Ga", 0.8325, 0.0006, 0.0549], ["Ga", 0.6687, 0.167, 0.0552], ["Ga", 0.8334, 0.5, 0.0557], ["Ga", 0.9999, 0.8321, 0.0553], ["Ga", 0.9994, 0.3328, 0.0539], ["N", 0.0, 0.5, 0.0692], ["N", 0.1667, 0.8333, 0.0692], ["N", 0.0, 0.0, 0.0692], ["N", 0.1667, 0.3333, 0.0692], ["N", 0.3333, 0.6667, 0.0692], ["N", 0.3333, 0.1667, 0.0692], ["N", 0.5, 0.5, 0.0692], ["N", 0.6667, 0.8333, 0.0692], ["N", 0.5, 0.0, 0.0692], ["N", 0.6667, 0.3333, 0.0692], ["N", 0.8333, 0.6667, 0.0692], ["N", 0.8333, 0.1667, 0.0692], ["Ga", 0.0, 0.5, 0.1111], ["Ga", 0.1667, 0.8333, 0.1111], ["Ga", 0.0, 0.0, 0.1111], ["Ga", 0.1667, 0.3333, 0.1111], ["Ga", 0.3333, 0.6667, 0.1111], ["Ga", 0.3333, 0.1667, 0.1111], ["Ga", 0.5, 0.5, 0.1111], ["Ga", 0.6667, 0.8333, 0.1111], ["Ga", 0.5, 0.0, 0.1111], ["Ga", 0.6667, 0.3333, 0.1111], ["Ga", 0.8333, 0.6667, 0.1111], ["Ga", 0.8333, 0.1667, 0.1111], ["N", 0.1667, 0.6667, 0.1248], ["N", 0.3333, 1.0, 0.1248], ["N", 0.1667, 0.1667, 0.1248], ["N", 0.3333, 0.5, 0.1248], ["N", 0.5, 0.8333, 0.1248], ["N", 0.5, 0.3333, 0.1248], ["N", 0.6667, 0.6667, 0.1248], ["N", 0.8333, 1.0, 0.1248], ["N", 0.6667, 0.1667, 0.1248], ["N", 0.8333, 0.5, 0.1248], ["N", 0.0, 0.8333, 0.1248], ["N", 1.0, 0.3333, 0.1248], ["Ga", 0.1667, 0.6667, 0.1666], ["Ga", 0.3333, 1.0, 0.1666], ["Ga", 0.1667, 0.1667, 0.1666], ["Ga", 0.3333, 0.5, 0.1666], ["Ga", 0.5, 0.8333, 0.1666], ["Ga", 0.5, 0.3333, 0.1666], ["Ga", 0.6667, 0.6667, 0.1666], ["Ga", 0.8333, 1.0, 0.1666], ["Ga", 0.6667, 0.1667, 0.1666], ["Ga", 0.8333, 0.5, 0.1666], ["Ga", 0.0, 0.8333, 0.1666], ["Ga", 1.0, 0.3333, 0.1666], ["N", 0.0, 0.5, 0.1803], ["N", 0.1667, 0.8333, 0.1803], ["N", 0.0, 0.0, 0.1803], ["N", 0.1667, 0.3333, 0.1803], ["N", 0.3333, 0.6667, 0.1803], ["N", 0.3333, 0.1667, 0.1803], ["N", 0.5, 0.5, 0.1803], ["N", 0.6667, 0.8333, 0.1803], ["N", 0.5, 0.0, 0.1803], ["N", 0.6667, 0.3333, 0.1803], ["N", 0.8333, 0.6667, 0.1803], ["N", 0.8333, 0.1667, 0.1803], ["Ga", 0.0, 0.5, 0.2222], ["Ga", 0.1667, 0.8333, 0.2222], ["Ga", 0.0, 0.0, 0.2222], ["Ga", 0.1667, 0.3333, 0.2222], ["Ga", 0.3333, 0.6667, 0.2222], ["Ga", 0.3333, 0.1667, 0.2222], ["Ga", 0.5, 0.5, 0.2222], ["Ga", 0.6667, 0.8333, 0.2222], ["Ga", 0.5, 0.0, 0.2222], ["Ga", 0.6667, 0.3333, 0.2222], ["Ga", 0.8333, 0.6667, 0.2222], ["Ga", 0.8333, 0.1667, 0.2222], ["N", 0.1667, 0.6667, 0.2359], ["N", 0.3333, 1.0, 0.2359], ["N", 0.1667, 0.1667, 0.2359], ["N", 0.3333, 0.5, 0.2359], ["N", 0.5, 0.8333, 0.2359], ["N", 0.5, 0.3333, 0.2359], ["N", 0.6667, 0.6667, 0.2359], ["N", 0.8333, 1.0, 0.2359], ["N", 0.6667, 0.1667, 0.2359], ["N", 0.8333, 0.5, 0.2359], ["N", 0.0, 0.8333, 0.2359], ["N", 1.0, 0.3333, 0.2359], ["H", 0.3333, 1.0, 0.2577], ["H", 0.1667, 0.1667, 0.2577], ["H", 0.3333, 0.5, 0.2577], ["H", 0.5, 0.8333, 0.2577], ["H", 0.6667, 0.6667, 0.2577], ["H", 0.6667, 0.1667, 0.2577], ["H", 0.8333, 0.5, 0.2577], ["H", 0.0, 0.8333, 0.2577], ["H", 1.0, 0.3333, 0.2577], ["O", 0.9867, 0.8356, 0.8673], ["O", 0.2735, 0.7832, 0.8756], ["O", 0.1736, 0.5402, 0.9011], ["Si", 0.9918, 0.031, 0.76], ["Zr", 0.6475, 0.5311, 0.9143], ["Si", 0.64, 0.0149, 0.8307], ["Si", 0.3463, 0.3028, 0.944], ["O", 0.0441, 0.696, 0.9038], ["O", 0.7945, 0.596, 0.7319], ["O", 0.8622, 0.2886, 0.6324], ["Zr", 0.3859, 0.4713, 0.726], ["Si", 0.0076, 0.8191, 0.9003], ["O", 0.4422, 0.6753, 0.7301], ["Si", 0.2222, 0.0334, 0.7939], ["O", 0.5499, 0.3467, 0.6756], ["O", 0.3884, 0.6962, 0.6422], ["O", 0.6684, 0.6837, 0.7868], ["Si", 0.5595, 0.215, 0.6643], ["Si", 0.7897, 0.3377, 0.7868], ["O", 0.5556, 0.5626, 0.6928], ["O", 0.1595, 0.9747, 0.8257], ["O", 0.5062, 0.479, 0.82], ["O", 0.3957, 0.6374, 0.8631], ["O", 0.1288, 0.9599, 0.9153], ["O", 0.3834, 0.1541, 0.7957], ["Si", 0.2147, 0.79, 0.7542], ["O", 0.8491, 0.1288, 0.9571], ["O", 0.907, 0.3388, 0.9234], ["O", 0.3096, 0.3558, 0.8601], ["O", 0.097, 0.21, 0.6843], ["O", 0.2715, 0.1352, 0.6369], ["O", 0.5018, 0.611, 0.9195], ["Si", 0.909, 0.6007, 0.7542], ["O", 0.5135, 0.8593, 0.6895], ["Si", 0.0226, 0.4322, 0.8356], ["Si", 0.8227, 0.9437, 0.6606], ["O", 0.2938, 0.1383, 0.9566], ["O", 0.6754, 0.8138, 0.9551], ["O", 0.8953, 0.6568, 0.7858], ["O", 0.8107, 0.8671, 0.6902], ["O", 0.6607, 0.9558, 0.8], ["O", 0.9796, 0.6293, 0.6303], ["Si", 0.9288, 0.1516, 0.8644], ["Si", 0.831, 0.1712, 0.9247], ["O", 0.6153, 0.9456, 0.7431], ["Si", 0.1111, 0.3533, 0.6969], ["O", 0.1974, 0.8666, 0.9613], ["O", 0.1687, 0.0158, 0.6869], ["O", 0.329, 0.3726, 0.9736], ["Si", 0.5233, 0.2184, 0.8151], ["Zr", 0.3107, 0.4805, 0.8911], ["Si", 0.5103, 0.7326, 0.94], ["O", 0.8987, 0.863, 0.762], ["O", 0.1557, 0.4761, 0.6283], ["O", 0.9762, 0.7249, 0.6825], ["O", 0.4553, 0.4687, 0.6377], ["O", 0.5286, 0.9987, 0.9646], ["O", 0.6532, 0.3446, 0.7978], ["O", 0.5183, 0.9682, 0.6375], ["O", 0.2547, 0.4793, 0.6802], ["Si", 0.2384, 0.5701, 0.6557], ["Zr", 0.7875, 0.6797, 0.6954], ["O", 0.6662, 0.1076, 0.9164], ["O", 0.9876, 0.541, 0.9613], ["Si", 0.8573, 0.4297, 0.942], ["O", 0.2226, 0.674, 0.7734], ["O", 0.567, 0.2283, 0.6301], ["O", 0.9549, 0.9405, 0.9623], ["Si", 0.1295, 0.6405, 0.8844], ["O", 0.0601, 0.066, 0.7292], ["Si", 0.8255, 0.8085, 0.9489], ["Si", 0.1714, 0.144, 0.7044], ["Si", 0.2658, 0.0294, 0.6605], ["Si", 0.4793, 0.8323, 0.7247], ["O", 0.7243, 0.5945, 0.6528], ["O", 0.8225, 0.0862, 0.6657], ["O", 0.4044, 0.6646, 0.966], ["O", 0.7821, 0.6564, 0.9622], ["O", 0.4177, 0.0728, 0.6733], ["O", 0.2571, 0.315, 0.9193], ["Si", 0.2784, 0.6361, 0.8015], ["Si", 0.2503, 0.9874, 0.9381], ["O", 0.1211, 0.0917, 0.7824], ["O", 0.8506, 0.7797, 0.9152], ["O", 0.2161, 0.9143, 0.7729], ["O", 0.3242, 0.7651, 0.8231], ["O", 0.5438, 0.9035, 0.8547], ["O", 0.3223, 0.2695, 0.713], ["Si", 0.5108, 0.5579, 0.791], ["O", 0.061, 0.702, 0.7397], ["O", 0.8993, 0.1241, 0.8988], ["O", 0.8846, 0.851, 0.8186], ["O", 0.0364, 0.5579, 0.8562], ["O", 0.8864, 0.3641, 0.8151], ["O", 0.1695, 0.3928, 0.7287], ["O", 0.4905, 0.8416, 0.921], ["O", 0.5673, 0.1052, 0.8233], ["Si", 0.8396, 0.2398, 0.6657], ["O", 0.3445, 0.8522, 0.7315], ["O", 0.7884, 0.1011, 0.8463], ["O", 0.8785, 0.4452, 0.7615], ["O", 0.4132, 0.6258, 0.7941], ["O", 0.1865, 0.8695, 0.644], ["O", 0.158, 0.4913, 0.8151], ["O", 0.0081, 0.0718, 0.8529], ["Si", 0.7173, 0.0371, 0.7695], ["O", 0.9355, 0.9483, 0.6386], ["Si", 0.5199, 0.9967, 0.9307], ["Si", 0.3869, 0.7736, 0.8549], ["Si", 0.0125, 0.938, 0.8406], ["O", 0.7299, 0.3276, 0.9633], ["O", 0.8806, 0.083, 0.7646], ["Si", 0.8337, 0.7613, 0.7894], ["O", 0.4893, 0.2662, 0.8452], ["O", 0.662, 0.8441, 0.6435], ["O", 0.7955, 0.4902, 0.918], ["O", 0.97, 0.3501, 0.6856], ["O", 0.7246, 0.1855, 0.7721], ["O", 0.162, 0.6483, 0.6691], ["O", 0.5677, 0.4882, 0.8763], ["O", 0.5116, 0.374, 0.9381], ["Si", 0.5193, 0.8486, 0.6557], ["Si", 0.0684, 0.7137, 0.6584], ["O", 0.46, 0.4588, 0.763], ["Si", 0.4635, 0.3962, 0.8498], ["Si", 0.5613, 0.4872, 0.6628], ["O", 0.6973, 0.2244, 0.6785], ["O", 0.0239, 0.3171, 0.8573], ["O", 0.3906, 0.019, 0.9212]]}, "definitions": "The barrier for holes is the channel's valence edge less the insulator's, and that for electrons is the insulator's conduction edge less the channel's. By our own rule, the glass's valence edge passes over one filled level for every 20 anions, which in oxides usually puts it 0.2 to 0.7 eV under the highest, and with nitrogen can put it further. Its conduction edge passes over up to as many empty levels that are spread over fewer than ten atoms.", "run_times": ["r²SCAN and HSE06 on the channel's crystal (4 atoms): 11 s on 16 vCPUs (Intel Xeon).", "melt, quench and vibrations of the glass with PET-MAD, 6 runs (114 atoms): 2,374 to 2,482 s each on 4 vCPUs (AMD EPYC).", "r²SCAN relaxation of the glass in the DFT code, 6 runs (114 atoms): 124 to 277 s each on 16 vCPUs (AMD EPYC, Intel Xeon).", "levels of the glass in the DFT code, once with HSE06 and twice with dielectric-dependent PBE0, 6 runs (114 atoms): 188 to 464 s each on 16 vCPUs (AMD EPYC, Intel Xeon).", "melt and quench of the insulator on the channel with PET-MAD, 10 runs (297 atoms): 1,053 to 2,272 s each on 16 vCPUs (AMD EPYC, Intel Xeon).", "r²SCAN relaxation of the stack in the DFT code, 10 runs (387 atoms): 348 to 521 s each on 16 vCPUs (AMD EPYC)."]}